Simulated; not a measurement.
{"formula": "TlAcSeS", "space_group": "R3m", "property": "effective masses", "method": {"name": "r²SCAN+rVV10 without spin–orbit coupling or phonons, as the bare bands' conductivity masses, averaged over each edge's carriers at 300 K", "program": "The DFT code and BoltzTraP2 26.3.1", "known_error": "In our tests against HSE06 with spin–orbit coupling, r²SCAN's mean masses were 8% off for the electrons of 12 semiconductors and 13% off for the holes of nine, which were mostly too light."}, "notes": ["A carrier's mass is the harmonic mean over directions.", "The distance to the next band is the least at one k-point, among the states within 0.1 eV of the edge.", "Spin–orbit coupling on its heavy atoms can change the masses markedly.", "Coordinates of k are in the reciprocal axes of the conventional cell.", "The remaining notes are on the crystal's structure and ground state.", "The gap in r²SCAN+rVV10 is typically 20 to 30% too narrow, by our tests.", "With spin–orbit coupling a gap in r²SCAN+rVV10 is usually too narrow, so it needn't be nearer the real one than the gap without."], "caution": "Some of these results are doubtful; see the notes after them.", "values": {"electron_mass_mₑ": 0.88, "electron_masses_by_direction_mₑ": {"in the ab plane": 0.75, "along c": 1.4}, "electron_density_of_states_mass_mₑ": 3.8, "effective_density_of_conduction_states_at_300_K_per_cm3": 1.8e+20, "conduction_bottom_at": "near k = (0, 0.36, 0.82)", "distance_to_the_next_conduction_band_eV": 0.33, "hole_mass_mₑ": 0.41, "hole_masses_by_direction_mₑ": {"in the ab plane": 0.53, "along c": 0.29}, "hole_density_of_states_mass_mₑ": 0.41, "effective_density_of_valence_states_at_300_K_per_cm3": 6.5e+18, "valence_top_at": "zone-boundary point k = (0, 0, 1.5)", "distance_to_the_next_valence_band_eV": 0.91}, "structure": {"cell": {"a": 4.477, "c": 22.332}, "sites": [["Tl", "3a", 0, 0, 0], ["Ac", "3a", 0, 0, 0.4966], ["Se", "3a", 0, 0, 0.2424], ["S", "3a", 0, 0, 0.764]], "relaxed_in": "r²SCAN+rVV10", "starting_structure": "a calculated one from the Alexandria database"}, "ground_state": {"method": "r²SCAN+rVV10", "program": "dft", "energy_above_hull_meV_per_atom": 49, "magnetic_order": "none"}, "notes_on_the_results": {"notes": ["HSE06 puts the conduction bottom at zone-boundary point k = (0, 0, 1.5), so the electrons' masses may differ from these."]}, "run_times": {"this_property": ["r²SCAN+rVV10 single point with band energies, 5 runs (4 atoms, 75 k-points): from 13 s (bands at 1 k-point) to 48 s (bands at 285 k-points) on 4 vCPUs (Intel Xeon), summing to 2.4 min.", "r²SCAN+rVV10 single point with band energies, 2 runs (4 atoms, 75 k-points, bands at 320 k-points): 13 to 16 s each on 16 vCPUs.", "BoltzTraP2, band interpolation and Boltzmann transport (4 atoms, 3 bands, 608 irreducible k-points): 38 s on 4 vCPUs (AMD EPYC).", "Together these used 20 vCPU-minutes."]}}